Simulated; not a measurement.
{"reaction": "[TaO(OH)₃(H₂O)₂] + C₂H₄O₂ ⇌ [Ta(C₂H₃O₂)(OH)₄(H₂O)] + H₂O", "what": "Exchange of hydroxide, oxide or water for C₂H₄O₂, to give Ta(V) with 1 × acetate, at a net charge of 0", "ligand": {"name": "acetate", "as_a_neutral_molecule": "C₂H₄O₂", "SMILES_without_its_movable_protons,_and_with_its_donors_numbered": "[O-:1]C(C)=[O:2]"}, "about": "An equilibrium in water at 25 °C and infinite dilution, of the sort that decides what wet etches, cleans and polishes dissolve and keep in solution. A complex here has one central atom, and is given in its lowest form found, with whatever number of bound waters that has. Ions and ligands are crossed to fill series, so many of these species would really precipitate, polymerise or react further, or form too slowly to be seen, and none of that is considered.", "series": ["Exchange of hydroxide, oxide or water for C₂H₄O₂, to give M(V) with 1 × acetate, at a net charge of 0", "Exchange of hydroxide, oxide or water for L, with a charge of 0, to give Ta(V) with 1 × L, at a net charge of 0", "Exchange of hydroxide, oxide or water for C₂H₄O₂, to give Ta(V) with n × acetate, at a net charge of 0", "Exchange of hydroxide, oxide or water for C₂H₄O₂, to give Ta(V) with 1 × acetate, at a net charge of q"], "method": {"solvent": "There are two models of the water, both inside a continuum. The fuller one gives each solute 12 explicit outer waters, beyond any that are bound to its centre. The other has no outer waters. The continuum has no hydrogen bonds, and hydrates small or highly charged ions too weakly, so without outer waters a reaction that neutralises charge is often too favourable by many powers of ten.", "structures": "The learned potential OrbMol-v2, with a cheap continuum and corrections from DFT, searched the number of bound waters, the donors, the protons' places, the shape and the conformation. The lowest forms were then relaxed in B3LYP-D4 by PySCF, in C-PCM water with SMD's radii, with def2-SVP on H to F, def2-TZVP on heavier atoms (less the main groups' f functions), and diffuse functions on N, chalcogens and halogens. They were ranked by their free energy in ωB97M-V, the main method, less 8 kJ/mol for each bound water, which is our estimate of its gain from outer waters. The lowest was given outer waters, as were any close second and any likely form with one or two more bound waters, which may last only among outer ones. The lowest of those was then taken, by that method and the potential's vibrations, or by DFT's own where those were in doubt. It's used in every method. The model with no outer waters uses the form from which that cluster was begun, which needn't be its own lowest. Except under its clusters, a species is described below as it is with no outer waters.", "outer_waters": "The learned potential searched about 250 arrangements of the outer waters on that form, and B3LYP-D4 relaxed the whole of the likeliest cluster in which the solute keeps its protons and ligands. Its vibrations are from one-sided differences of DFT's forces, less the potential's estimate of their anharmonic error. A solute X has the chemical potential of X(H₂O)₁₂, less that of (H₂O)₁₂ at a twelfth of the liquid's concentration. One minimum so stands for the liquid's many arrangements. Bound waters may come off as it relaxes, which leaves more than 12 outer ones, and those further ones are subtracted at water's own chemical potential. The solute's conformation isn't searched again among the waters, so it may keep an inner hydrogen bond that they would really open. A free ligand, or an ion with only water's ligands, usually has the mean of two or three independent searches. Any CCSD(T) value with outer waters is ωB97M-V's, plus what CCSD(T) changes in the reaction without them, in which each proton is for this counted as H₃O⁺ less H₂O. There is none if a species has another form among the waters.", "free_energies": "All methods share the terms for nuclear motion: a rigid rotor with B3LYP-D4's unscaled harmonic vibrations, from differences of its forces, with Grimme's free-rotor entropy for modes under about 100 cm⁻¹. Small imaginary wavenumbers, which waters' nearly free turns often give, count as real. The terms include the spin's multiplicity and the symmetry number, which for a complex and its clusters is that of its donors on the nearest ideal polyhedron, halved if it's chiral and its ligand isn't. A linear complex has the whole molecule's, if that is larger. Other forms, conformers and orbital degeneracy aren't counted. Solutes are at 1 mol/L, and water is the pure liquid.", "stand_ins": "So it searched again, with a closed-shell element standing in for the centre, for the outer waters of [TaO(OH)₃(H₂O)₂], and for the outer waters of [Ta(C₂H₃O₂)(OH)₄(H₂O)]. DFT relaxed both results with the real element, and the second was taken if it was clearly lower or a new form.", "energies": "Final energies are single points by PySCF, in the def2-TZVPD basis with density fitting, in SMD's continuum of water at 25 °C, with SMD18's radii for Br and I and at least 2 Å for each metal. Elements past Kr have def2's scalar-relativistic core potentials, and there is no other relativity, no spin–orbit coupling and no counterpoise correction. The second continuum is C-PCM, with 1.2 times the van der Waals radii (1.32 Å for H, and at least 2.4 Å for metals) and no surface tensions. The values in a vacuum are on the same structures. There most ions with two or more negative charges don't bind their last electrons, which only the basis holds in. CCSD(T) is a composite estimate of its basis limit in a vacuum, with ωB97M-V's solvation energy added: Hartree–Fock in quadruple zeta, MP2's correlation extrapolated from triple and quadruple zeta (both by PySCF), and Psi4's DLPNO-CCSD(T) less its local MP2 in triple zeta, with its normal cut-offs, but for a tight one on pairs and looser ones on triples. The bases are jun-cc-pV(n+d)Z for H, B to F and Al to Cl, cc-pwCVnZ for the d block, and aug-cc-pwCVnZ less its highest diffuse shell for the heavier p block, with core potentials from Cu on. The d block's outer cores and the heavier p block's d shells are correlated, and other cores are frozen. On 14 small reactions of ours, the local approximation was 0.014 eV (0.6% of their mean size) from canonical CCSD(T) on average, and at most 0.04 eV (3%), and bound every complex a little too weakly. The local approximation can err more for a metal's oxo ions than for other species. On seven such reactions it was within 0.04 eV of canonical CCSD(T) for four, and off by 1.0, 2.2 and 2.3 powers of ten for the rest, the last being for HMnO₄'s pKa with no outer waters, which it puts at −2.0 against the canonical −4.3 (about 50% off).", "water": "With outer waters, a water molecule's chemical potential is the step from (H₂O)₁₂ to (H₂O)₁₃, by the means of about 16 searches of each. Without them, it's that of one molecule in the continuum, at 55.34 mol/L.", "properties": "Charges, spins and Wiberg's bond orders are of ωB97M-V's orbitals in SMD, in intrinsic atomic orbitals that are built on the free atoms' Hartree–Fock orbitals. The frontier levels are that calculation's too, where the lowest empty one is often a diffuse state, and the dipole is about the centre of mass.", "tests": "Of 464 species that were searched again with twice the starts, 13 came out over 14 kJ/mol lower with outer waters, which is 2.5 powers of ten in a constant, and 13 as much higher. The largest fall was 25 kJ/mol. Of 925 searches of outer waters on ions that had several, 1 ended over 25 kJ/mol above their middle one, or the lower of two. Such a stray is left out, but wouldn't be noticed in a complex with a ligand, which nearly always has only one. In 189 reactions with no outer waters, ωB97M-V/def2-QZVPPD was 2.9 kJ/mol from the main method on average (4.2% of their free energies' mean size). In 189 reactions with no outer waters, ωB97M-V by Psi4 was 0.9 kJ/mol from the main method on average (1.3% of their free energies' mean size).", "runs": "The runs below include those on rival forms, whose warnings needn't apply to the forms that are used."}, "results": [{"model": "with 12 outer waters", "equation": "[TaO(OH)₃(H₂O)₂] + C₂H₄O₂ ⇌ [Ta(C₂H₃O₂)(OH)₄(H₂O)] + H₂O", "known_error": "We found too few measured constants of this sort to check it. As a rough guide, this is the check of our binding constants. Against 553 binding constants that were measured, or follow from measured constants, ωB97M-V's values with 12 outer waters were 2.5 powers of ten off on average (50% of their mean size), with a mean error of +1.8.", "scatter": "Independent searches of one solute's outer waters scatter by about 6 kJ/mol, which here is a standard deviation of about 1.4 in the value.", "log₁₀ K of exchange": {"ωB97M-V": 1.9, "PBE0-D3(BJ)": 3.0, "r²SCAN-D4": 2.5}}, {"model": "with no outer waters", "equation": "[TaO(OH)₃(H₂O)₂] + C₂H₄O₂ ⇌ [Ta(C₂H₃O₂)(OH)₄(H₂O)] + H₂O", "known_error": "We found too few measured constants of this sort to check it. As a rough guide, this is the check of our binding constants. Against 553 binding constants that were measured, or follow from measured constants, ωB97M-V's values with no outer waters were 9.3 powers of ten off on average (185% of their mean size), with a mean error of +9.3.", "log₁₀ K of exchange": {"ωB97M-V": 4.5, "PBE0-D3(BJ)": 5.1, "r²SCAN-D4": 5.4, "LC-ωPBE-D3(BJ)": 5.2}, "in_another_continuum": {"ωB97M-V in C-PCM": 7.0}}], "free_energy's_parts_kJ_per_mol": {"ωB97M-V energy in a vacuum": -180.7, "ωB97M-V SMD solvation": 139.9, "B3LYP-D4 nuclear motion, with spin and symmetry": 15.2, "total with no outer waters": -25.5, "ωB97M-V change to the model with outer waters": 14.4, "total with 12 outer waters": -11.1}, "species": [{"species": "[TaO(OH)₃(H₂O)₂]", "spin": "singlet", "coordination_number": 6, "shape": "distorted octahedral", "opposite_each_other": ["H₂O and O", "H₂O and OH", "OH and OH"], "bonds_to_the_centre": [{"donor": "O", "B3LYP-D4_lengths_Å": [1.771], "ωB97M-V_bond_orders": [1.7]}, {"donor": "OH", "B3LYP-D4_lengths_Å": [1.96, 1.98, 1.981], "ωB97M-V_bond_orders": [0.83, 0.78, 0.77]}, {"donor": "H₂O", "B3LYP-D4_lengths_Å": [2.268, 2.445], "ωB97M-V_bond_orders": [0.3, 0.19]}], "ωB97M-V_charges_e": {"Ta": 1.89, "OH, on average": -0.46, "H₂O, on average": 0.16, "O": -0.81}, "most_positive_proton": {"on": "O", "ωB97M-V_charge_e": 0.441, "B3LYP-D4_bond_length_Å": 0.971}, "ωB97M-V_levels_eV": {"highest filled": -10.552, "lowest empty": 0.612}, "ωB97M-V_dipole_D": 18.75, "ωB97M-V_SMD_solvation_energy_kJ_per_mol": -246.6, "CCSD_T1_diagnostic": 0.0189, "B3LYP-D4_zero_point_energy_kJ_per_mol": 237.2, "symmetry_number": 1, "searched": {"relaxations by the learned potential": 264, "constitutions ranked by DFT": 14, "forms that DFT began to relax": 7}, "other_forms": [{"form": "[Ta(OH)₅(H₂O)]", "spin": "singlet", "shape": "octahedral", "donors": {"OH": 5, "H₂O": 1}, "free_energy_above_it_with_no_outer_waters_kJ_per_mol": {"ωB97M-V": -6.3, "PBE0-D3(BJ)": -4.6, "r²SCAN-D4": -7.1, "LC-ωPBE-D3(BJ)": -8.1}}, {"form": "[Ta(OH)₅]", "spin": "singlet", "shape": "trigonal bipyramidal", "donors": {"OH": 5}, "free_energy_above_it_with_no_outer_waters_kJ_per_mol": {"ωB97M-V": 4.1, "PBE0-D3(BJ)": -0.4, "r²SCAN-D4": 3.8, "LC-ωPBE-D3(BJ)": -0.5}}], "forms_compared_with_outer_waters": {"about": "Each is from its own search, and as DFT left it. Their free energies are by ωB97M-V and the learned potential's vibrations, and are unsure by about 10 kJ/mol. ", "forms": [{"form": "[TaO(OH)₃(H₂O)₂]", "spin": "singlet", "shape": "octahedral", "donors": {"OH": 3, "H₂O": 2, "O": 1}, "free_energy_kJ_per_mol": 0}, {"form": "[Ta(OH)₅(H₂O)]", "spin": "singlet", "shape": "octahedral", "donors": {"OH": 5, "H₂O": 1}, "free_energy_kJ_per_mol": 1}]}, "its_clusters_with_outer_waters": [{"hydrogen_bonds_given_to_the_outer_waters": 6, "hydrogen_bonds_taken_from_them": 4, "ωB97M-V_charge_on_them_e": 0.1, "B3LYP-D4_bonds_to_the_centre_Å": {"O": [1.796], "OH": [1.96, 1.962, 2.007], "H₂O": [2.196, 2.381]}, "ωB97M-V_chemical_potential_less_that_with_no_outer_waters_kJ_per_mol": -24.8}, {"hydrogen_bonds_given_to_the_outer_waters": 7, "hydrogen_bonds_taken_from_them": 6, "ωB97M-V_charge_on_them_e": 0.1, "B3LYP-D4_bonds_to_the_centre_Å": {"O": [1.787], "OH": [1.928, 1.988, 2.009], "H₂O": [2.242, 2.423]}, "ωB97M-V_chemical_potential_less_that_with_no_outer_waters_kJ_per_mol": -14.5}]}, {"species": "C₂H₄O₂", "spin": "singlet", "the_ligands'_movable_protons_are_on": {"carboxyl O": 1}, "most_positive_proton": {"on": "O", "ωB97M-V_charge_e": 0.427, "B3LYP-D4_bond_length_Å": 0.976}, "ωB97M-V_most_negative_donor's_charge_e": -0.61, "ωB97M-V_levels_eV": {"highest filled": -10.77, "lowest empty": 0.988}, "ωB97M-V_dipole_D": 2.73, "ωB97M-V_SMD_solvation_energy_kJ_per_mol": -27.4, "CCSD_T1_diagnostic": 0.0145, "B3LYP-D4_zero_point_energy_kJ_per_mol": 159.4, "symmetry_number": 1, "searched": {"relaxations by the learned potential": 132, "constitutions ranked by DFT": 1, "forms that DFT began to relax": 3}, "its_clusters_with_outer_waters": [{"hydrogen_bonds_given_to_the_outer_waters": 1, "hydrogen_bonds_taken_from_them": 2, "ωB97M-V_charge_on_them_e": 0.03, "ωB97M-V_chemical_potential_less_that_with_no_outer_waters_kJ_per_mol": 9.3}, {"hydrogen_bonds_given_to_the_outer_waters": 1, "hydrogen_bonds_taken_from_them": 3, "ωB97M-V_charge_on_them_e": -0.03, "ωB97M-V_chemical_potential_less_that_with_no_outer_waters_kJ_per_mol": 13.1}, {"hydrogen_bonds_given_to_the_outer_waters": 1, "hydrogen_bonds_taken_from_them": 2, "ωB97M-V_charge_on_them_e": 0.03, "ωB97M-V_chemical_potential_less_that_with_no_outer_waters_kJ_per_mol": 9.5}]}, {"species": "[Ta(C₂H₃O₂)(OH)₄(H₂O)]", "spin": "singlet", "coordination_number": 6, "shape": "octahedral", "opposite_each_other": ["H₂O and OH", "OH and OH", "OH and carboxyl O of C₂H₃O₂"], "bonds_to_the_centre": [{"donor": "carboxyl O of C₂H₃O₂", "B3LYP-D4_lengths_Å": [2.101], "ωB97M-V_bond_orders": [0.5]}, {"donor": "OH", "B3LYP-D4_lengths_Å": [1.921, 1.926, 1.945, 1.949], "ωB97M-V_bond_orders": [0.94, 0.94, 0.88, 0.87]}, {"donor": "H₂O", "B3LYP-D4_lengths_Å": [2.272], "ωB97M-V_bond_orders": [0.31]}], "ωB97M-V_charges_e": {"Ta": 1.99, "C₂H₃O₂": -0.54, "OH, on average": -0.39, "H₂O": 0.09}, "most_positive_proton": {"on": "O", "ωB97M-V_charge_e": 0.43, "B3LYP-D4_bond_length_Å": 0.971}, "ωB97M-V_levels_eV": {"highest filled": -10.646, "lowest empty": 0.731}, "ωB97M-V_dipole_D": 4.91, "ωB97M-V_SMD_solvation_energy_kJ_per_mol": -103.3, "CCSD_T1_diagnostic": 0.0178, "B3LYP-D4_zero_point_energy_kJ_per_mol": 331.9, "symmetry_number": 1, "searched": {"relaxations by the learned potential": 528, "constitutions ranked by DFT": 65, "forms that DFT began to relax": 11}, "other_forms": [{"form": "[Ta(C₂H₃O₂)(OH)₄]", "spin": "singlet", "shape": "octahedral", "donors": {"carboxyl O of C₂H₃O₂": 2, "OH": 4}, "free_energy_above_it_with_no_outer_waters_kJ_per_mol": {"ωB97M-V": 6.8, "PBE0-D3(BJ)": 9.2, "r²SCAN-D4": 10.9, "LC-ωPBE-D3(BJ)": 6.6}}, {"form": "[TaO(C₂H₃O₂)(OH)₂(H₂O)]", "spin": "singlet", "shape": "octahedral", "donors": {"carboxyl O of C₂H₃O₂": 2, "OH": 2, "H₂O": 1, "O": 1}, "free_energy_above_it_with_no_outer_waters_kJ_per_mol": {"ωB97M-V": 14.1, "PBE0-D3(BJ)": 18.3, "r²SCAN-D4": 23.3, "LC-ωPBE-D3(BJ)": 16.5}}], "B3LYP-D4_harmonic_wavenumbers_cm⁻¹": "27 43 70 90 133 135 167 183 198 205 212 222 258 279 284 302 307 317 337 423 471 494 500 527 556 588 610 642 657 661 687 692 940 1022 1040 1047 1337 1404 1416 1425 1584 1623 2979 3047 3128 3171 3784 3797 3816 3828 3830", "B3LYP-D4_atoms_Å": "Ta 0.000 0.000 0.000; O 0.650 1.969 -0.337; C 0.969 3.037 0.318; C 1.322 4.236 -0.519; O 0.993 3.078 1.564; H 2.217 4.002 -1.118; H 0.504 4.447 -1.224; H 1.517 5.114 0.109; O -0.469 -1.670 0.824; O -0.414 -0.480 -1.819; O 0.435 0.607 2.145; O 1.911 -0.364 -0.123; O -1.699 0.895 0.308; H -0.490 -1.893 1.766; H 0.231 -0.908 -2.404; H 0.680 1.586 2.117; H 1.187 0.144 2.548; H 2.622 0.288 -0.193; H -1.874 1.846 0.356", "its_clusters_with_outer_waters": [{"hydrogen_bonds_given_to_the_outer_waters": 5, "hydrogen_bonds_taken_from_them": 4, "ωB97M-V_charge_on_them_e": 0.2, "B3LYP-D4_bonds_to_the_centre_Å": {"carboxyl O of C₂H₃O₂": [2.161], "OH": [1.883, 1.905, 1.928, 1.983], "H₂O": [2.293]}, "ωB97M-V_chemical_potential_less_that_with_no_outer_waters_kJ_per_mol": -3.6}], "the_first_cluster's_B3LYP-D4_atoms_Å": "Ta 0.000 0.000 0.000; O -0.492 2.101 -0.112; C -0.332 3.177 0.557; C -1.029 4.414 0.065; O 0.409 3.232 1.576; H -0.336 4.946 -0.609; H -1.935 4.161 -0.501; H -1.267 5.082 0.904; O 0.635 -1.712 0.458; O -0.822 -0.410 -1.669; O 0.985 0.707 1.947; O 1.706 0.656 -0.769; O -1.594 -0.018 1.085; H 1.228 -2.204 1.107; H -0.353 -0.685 -2.509; H 0.837 1.700 1.948; H 1.975 0.599 2.016; H 2.174 1.461 -0.450; H -2.093 0.725 1.513; O 3.623 -1.120 -1.304; H 4.285 -0.662 -1.846; H 2.912 -0.439 -1.120; O -0.267 4.544 3.871; H 0.033 4.177 3.005; H 0.547 4.746 4.356; O 3.115 2.756 0.444; H 2.333 3.133 0.886; H 3.449 2.092 1.086; O 0.416 -1.239 -3.877; H 1.102 -1.873 -3.541; H 0.917 -0.530 -4.309; O 3.650 0.637 2.209; H 3.941 0.754 3.126; H 4.052 -0.214 1.898; O 2.196 -2.998 2.099; H 1.966 -2.750 3.027; H 3.076 -2.604 1.907; O 2.218 -2.953 -2.777; H 2.812 -3.393 -3.404; H 2.795 -2.340 -2.258; O 1.336 -2.397 4.640; H 2.037 -2.374 5.309; H 0.941 -1.493 4.658; O -2.937 2.002 2.273; H -3.860 1.767 2.447; H -2.519 2.102 3.169; O -1.663 2.279 4.652; H -1.016 1.540 4.669; H -1.127 3.086 4.468; O 0.286 0.196 4.559; H 0.510 0.352 3.609; H 0.983 0.660 5.050; O 4.482 -1.719 1.189; H 5.402 -2.022 1.209; H 4.259 -1.553 0.235"}], "run_times": ["a search by a learned potential (OrbMol-v2, with a cheap continuum), with single points by B3LYP-D4 in C-PCM water in PySCF, 4 runs (3 to 22 atoms): 18 to 357 s each on 8 vCPUs (AMD EPYC, Intel Xeon).", "relaxation of the likeliest forms by B3LYP-D4 in C-PCM water, in PySCF, 4 runs (14 to 22 atoms): 64 to 685 s each on 8 vCPUs (AMD EPYC, Intel Xeon).", "a search by a learned potential (OrbMol-v2, with a cheap continuum), with single points and forces by B3LYP-D4 in C-PCM water in PySCF, 3 runs (20 to 22 atoms): 181 to 861 s each on 8 vCPUs (AMD EPYC, Intel Xeon).", "relaxation of the likeliest forms by B3LYP-D4 in C-PCM water, in PySCF, 3 runs (3 to 11 atoms): 17 to 43 s each on 4 vCPUs (AMD EPYC, Intel Xeon).", "vibrations by B3LYP-D4 in C-PCM water, in PySCF, 3 runs (3 to 11 atoms): 5 to 230 s each on 4 vCPUs (AMD EPYC, Intel Xeon).", "def2-TZVPD single points in PySCF, in four functionals in SMD water, and in ωB97M-V also in C-PCM and a vacuum, 14 runs (3 to 22 atoms): 11 to 746 s each on 4 vCPUs (AMD EPYC).", "vibrations by B3LYP-D4 in C-PCM water, in PySCF, 5 runs (14 to 19 atoms): 143 to 414 s each on 16 vCPUs (AMD EPYC, Intel Xeon).", "a search for forms with more bound waters by a learned potential (OrbMol-v2, with a cheap continuum), with single points by B3LYP-D4 in C-PCM water in PySCF, 2 runs (17 to 22 atoms): 41 to 51 s each on 8 vCPUs (AMD EPYC).", "a search of outer waters by a learned potential (OrbMol-v2, with a cheap continuum), 8 runs (44 to 55 atoms): 566 to 1,084 s each on 32 vCPUs (AMD EPYC, Intel Xeon).", "relaxation with outer waters by B3LYP-D4 in C-PCM water, in PySCF, 13 runs (44 to 55 atoms): 288 to 1,167 s each on 16 vCPUs (AMD EPYC, Intel Xeon).", "a search of outer waters by a learned potential (OrbMol-v2, with a cheap continuum), with a closed-shell stand-in for the centre, 5 runs (50 to 55 atoms): 758 to 1,586 s each on 32 vCPUs (AMD EPYC, Intel Xeon).", "def2-TZVPD single points in PySCF, in three functionals in SMD water, 4 runs (50 atoms): 920 to 1,145 s each on 16 vCPUs (AMD EPYC).", "vibrations with outer waters by B3LYP-D4 in C-PCM water, in PySCF, 9 runs (44 to 55 atoms): 1,165 to 3,015 s each on 32 vCPUs (AMD EPYC, Intel Xeon).", "def2-TZVPD single points in PySCF, in three functionals in SMD water, 3 runs (44 atoms): 1,020 to 1,484 s each on 8 vCPUs (AMD EPYC, Intel Xeon).", "def2-TZVPD single points in PySCF, in three functionals in SMD water (55 atoms): 798 s on 32 vCPUs (AMD EPYC)."]}